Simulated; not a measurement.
{"film": "Co", "face": "Co(0001)", "precursor": "CoCp2", "co_reactants": ["HCHO"], "abbreviations": {"CpH": "cyclopentadiene, C5H6", "Cp": "cyclopentadienyl, C5H5"}, "about": "A calculated cycle of thermal atomic layer deposition (ALD), in growth on one face of the film itself, so it says nothing of nucleation on another material. Its values are calculated, and use a measurement only where they say so. The precursor and the process may never have been tried, and volatility wasn't calculated. * marks an adsorbed species, (g) a gas and (s) a solid. Formulas show which atoms are joined, and no multiple bonds.", "caveat": "In rev-vdW-DF2's tests of this slab with Cl, CO and an adatom, a finer k-mesh than the energies' moved an energy of adsorption by up to 0.02 eV (1.2%), a wider cell (where the site was the same) by 0.01 eV (0.7%), and more held layers by 0.02 eV (0.9%), where the percentages are of those energies' mean size. r²SCAN+rVV10 makes the clean slab a stronger magnet than rev-vdW-DF2 does (1.80 μB an atom against 1.67), and can stand apart on it: counted from CH₄ and H₂, it puts a C atom 0.67 eV higher, against at most 0.13 on the pure metals without spin.", "series": ["Thermal ALD on Co(0001) with HCHO, in which the metal's precursor changes", "Thermal ALD on Co(0001) from CoCp2, in which the co-reactant changes", "Thermal ALD from CoCp2 and HCHO, in which the film or its face changes"], "conditions": "CoCp2 at 10 Pa for 2 s, then HCHO at 100 Pa for 10 s, each followed by 5 s in vacuum.", "method": {"slab": "The slab was cut from the crystal at rev-vdW-DF2's lattice (a = 2.478, c = 4.003 Å), and is 6.0 Å thick, with its lowest 50% of atoms held. It's a magnet in rev-vdW-DF2, with up to 1.7 μB on an atom, and the learned potentials that proposed its structures take no spin.", "dft": "Plane-wave PAW DFT in our DFT code. Each adsorbed fragment and each step was calculated alone on a slab about 11 to 14 Å wide. Learned potentials proposed poses and paths, and rev-vdW-DF2 gave the structures and the adsorbates' harmonic vibrations. r²SCAN+rVV10, optB88-vdW and RPBE are single points on those. optB88-vdW is close kin to rev-vdW-DF2, so their agreement shows little. RPBE has no dispersion, and can leave a molecule unbound on those structures, which acts as a false barrier to its landing, so its kinetics means little for bulky precursors.", "network": "The steps were listed by rule: the loss of each ligand, the scissions of small fragments, chosen transfers of H and of ligands, and the ways to volatile products. A step outside that list may be faster. A metal complex or silane that any of our cycles doses is taken only in the pose in which it lands, even where a step makes it on the face. Some have a form that is lower by 0.2 to about 2 eV, so such a step can be far too slow. A larger ligand breaks down only by the one or two routes that a rough search with the learned potential PET-MAD found easiest, and takes H in one order. That choice matters: for one Ru precursor, adding other cycles' carbon fragments cut the growth 7 to 600 times, and the precursor's own deposition thousands of times.", "rates": "Harmonic transition-state theory, on the adsorbates' own modes less a saddle's lowest, with those under 50 cm⁻¹ raised to that, and ideal gases with their full entropy. There's no tunnelling, and equivalent paths count once. Diffusion and a molecule's landing in its adsorbed state are assumed to have no barrier. An atom joins or leaves a solid, with no barrier, as a bare adatom. On a flat face a lone one usually lies well above the solid, so the last ligand may leave more easily at a real step or island. A metal atom can also do so with one of the face's O, as at a kink, and in a further run with one halogen. Either can give etching, which may or may not be real. Where DFT's layers of a compound film's own elements, or of Al or Zn, gather into islands, atoms also pass straight between those and the solids, which can speed etching as well as growth, though a step's values are a lone adatom's. Other atoms first have to leave theirs.", "simulation": "Our own mean-field rate equations, with 15 sites a nm² and nothing fitted to measurements, ran from the clean face for up to 100 cycles. Residues can go on building up for thousands, so even a growth that isn't marked as still changing may later fall, or stop. By-products never return, one with a metal, Si or B but no C or H leaves no faster than its vapour pressure in that functional allows (where it isn't also a reactant, and the calculated solids and 100 Pa of O2 can make it up; RPBE's is often many powers of ten above the others', and can give false etching), and the face keeps its structure. In a cycle, residues stay on top and block the face, and a solid that their chemical potentials favour is only noted. The precursor was also run by itself, on the steps that all its cycles on this face share, and once more with its metal's carbides, nitrides, oxides and phosphides free to grow and one atomic layer of the film within reach. Any carbon of its own can also become graphite, with no barrier, in a third such run, and in no other. In those three its own O, and its N except on a nitride, are crowded as its other fragments are. No other solid has a surface of its own, so the model can miss the growth of an oxide that ends a real window. The cycles ended sooner only where they repeated exactly, or were very slow to integrate. Any others are marked as still changing if their deposit varied by over 5% plus 0.005 atoms a nm² in the last 30, unless they swing. A swing's mean can depend on the time steps. Bare foreign adatoms that are under 1e-20 a site name no solid, unless the face also holds islands of them, or bare carbon chains.", "crowding": "A fragment's binding weakens as in DFT's layers of it, or of one with the same two or more atoms other than H, and steeply beyond the densest, which a small cell can make too sharp for a large ligand. Any other, and NH3, is raised by the layer's spreading pressure times its van der Waals footprint, and if it's volatile by at most its binding. Any attraction in DFT's layers is left out, unless single atoms gather into islands. A gas with a calculated vapour pressure counts as volatile above 1e-4 Pa, a sharp switch that can itself start or stop the growth. Only this cycle's own layers lend their curves, so another cycle on this face may crowd the same fragment differently. A molecule that may lie on top of the layer takes almost no room, so one that evaporates slowly can pile up past a layer. A metal complex's saddle is raised as its reactants are, and any other by the mean of its two sides. There are no hydrogen bonds between unlike species, so NH3 and H2O are hindered too much. In 5678 of our rev-vdW-DF2 calculations of a fragment or a saddle in a layer of another, made after this rule was chosen, the mean rise was 0.52 eV, and 0.80 eV by this rule, whose mean error was 0.50 eV (77% of the rises' mean size). 40% of those layers were of O, CO, Cl or F, and 75% on pure metals. A full layer can jam, since a step's products need their whole size in it, which can give a false lack of growth. Growth can be very sensitive to those sizes: making one residue 7% smaller cut one cycle's a hundredfold, and giving fragments that differ only in H their own sizes, in place of one, moved some onsets by over 200 K, in several functionals alike. The model also assumes that H crowds only H, that bare metal atoms crowd only each other, that a co-reactant's own O, N, halogen, Si, B, Al or Zn species crowd only each other (but for O beside a halide or oxide precursor), and that all the rest crowd each other. In DFT's layers those groups do crowd each other. The assumption stands in for a real layer's defects and for reactions on top of it, so the groups' amounts can add up to more than a real face holds. One further run has a single group. Where a layer was calculated in two cells, and its lone fragment binds more strongly in the wider one than in the narrower, that gain is left out, as is any smaller repulsion."}, "checks_against_measurements": ["This model missed our pass mark against published processes (70% of each outcome right, and temperatures within 50 K, better than guessing their median and 75% in order). So did an earlier version, whose cases guided its changes. It ran at its own doses, on flat faces, and is fitted to no case, but wasn't built blind to any. Growth counted, self-limited or not, at any temperature that the paper tried, unless one foreign solid stayed favoured. The figures are rev-vdW-DF2's. Its new cases are too few for a pass. Of 6 processes that grew the metal, it grew it in 3, but all of those are just old cases with one more dose. In 6 that grew an oxide or a nitride, it grew no metal, but nothing else either. For 7 precursors, its temperatures of decomposition were a mean 219 K from the published ones (42% of the absolute temperature; +162 K with its sign), or 120 K (23%; +40 K) if their carbon can become graphite, against 85 K for guessing their median. Many of the published ones are only upper bounds, and one is disputed. On the old cases, which are no test of the changes, it grew the metal in 19 of the 24 that did (RPBE in 4, and rev-vdW-DF2 in 2 if every adsorbate crowds every other), and wrongly in 3 of the 11 that didn't. It was off by 78 K (16%; +58 K) in 18 lowest reported temperatures of growth, against 47 K for guessing, and by 267 K (50%; +255 K) in 8 of decomposition, or 126 K (24%; +37 K) with graphite, against 86 K. Temperatures outside 50 to 650 °C count as those ends, and without graphite 9 of the 15 precursors didn't decompose below 650 °C. Most of the processes that grew the metal burn the ligands of Ru, Rh or Ir, and none confirms the model's growth from a chloride, or of a silicide or an aluminide.", "The model also missed our pass mark on published processes for Co, Cu, Ni, Pt, W and four nitrides, with no silicide or aluminide among them. They were listed beforehand, but the model was then changed after runs on closely related cycles, and a few weren't calculated. In rev-vdW-DF2 it grew the metal in 13 of 15 that did (7 if every adsorbate crowds every other, and 4 in RPBE), though two of those were only a Cu precursor's own decomposition. The count stayed at 13 until more of nitrogen's steps were added, which made it 14, but that came after these results had been seen, so the gain is no test. It grew the metal in just 2 of 12 more that had been set aside as poorer tests. It grew a conducting nitride in 2 of 10 that did, and only from 450 °C. Of 28 that gave an oxide, another nitride or nothing, it wrongly grew the conductor in 11 (4 with that crowding), and nothing in 14. With O₂ or O₃ as the only co-reactant, all 12 processes of Co, Cu, Ni and W really gave oxides, but it gave the metal in 7. It was off by a mean 122 K (23% of the absolute temperature; +89 K with its sign) in 11 lowest reported temperatures of growth, most of all on the nitrides, against 79 K for guessing their median. In 11 temperatures of decomposition, many only bounds and none on Cu or Ni, it was off by 264 K (51%; +264 K), or 135 K (26%; +84 K) with graphite, against 66 K. Those figures count as 650 °C the 2 that didn't grow below that, and the 7 that didn't decompose (1 with graphite).", "Against the tabulated enthalpies of 26 whole reactions of 12 precursors (halides, carbonyls and RuO₄), for each molecule of precursor, the mean absolute error was 1.57 eV (47% of the mean size) in rev-vdW-DF2, 1.59 (47%) in r²SCAN+rVV10, 1.94 (57%) in optB88-vdW and 1.76 (52%) in RPBE. Every one was too far uphill in every method, so the methods' spread doesn't show this error. VASP repeated three of them in all but RPBE, and was a further 0.05 to 0.36 eV uphill (2% to 13% of the error). In rev-vdW-DF2, 93 differences between them of over 0.3 eV (5.1 on average) were 15% off, and 95% had the right sign. So rev-vdW-DF2 missed our pass mark (0.5 eV and 15%). For 3 that burn two precursors' ligands, the mean absolute error was 5.53 eV (8.9% of the mean size) in rev-vdW-DF2, 4.46 (7.1%) in r²SCAN+rVV10, 5.67 (9.1%) in optB88-vdW and 4.88 (7.8%) in RPBE. So rev-vdW-DF2 missed our pass mark (the same).", "Against 15 barriers of small molecules on Ru, Rh, Ir and NiAl, derived from measurements (three are those of functionals that match molecular beams, one of them RPBE), the mean absolute error was 0.41 eV (46% of the mean size) in rev-vdW-DF2, 0.50 (55%) in r²SCAN+rVV10, 0.35 (39%) in optB88-vdW and 0.16 (18%) in RPBE. On average rev-vdW-DF2 put the 7 from the gas 0.56 eV (77%) too low, the 5 splittings on the surface 0.29 eV (31%) too low and the 3 recombinations 0.28 eV (22%) too high. In rev-vdW-DF2, 29 differences between them of over 0.2 eV (0.87 on average) were 58% off, and 86% had the right sign. So rev-vdW-DF2 missed our pass mark (0.2 eV and 25%, with differences under 50% off and 85% right in sign). RPBE met it. Trends between faces are barely tested. No measured case had a halogen, a precursor or a large ligand, or was on Mo or a silicide.", "Against 9 binding energies of H, O and small molecules on Ru, Rh and Ir, derived from measurements, the mean absolute error was 0.33 eV (29% of the mean size) in rev-vdW-DF2, 0.49 (43%) in r²SCAN+rVV10, 0.33 (29%) in optB88-vdW and 0.29 (25%) in RPBE. In rev-vdW-DF2, all of them were too strong. RPBE's error is mostly that of NH₃ and two alkanes, which it binds too weakly or not at all. In rev-vdW-DF2, 7 differences between them of over 0.2 eV (0.61 on average) were 25% off, and 100% had the right sign. So rev-vdW-DF2 missed our pass mark (0.2 eV and 25%, with differences under 50% off and 85% right in sign). Trends between faces are barely tested. No measured case had a halogen, a precursor or a large ligand, or was on Mo or a compound."], "this_network": {"fragments": 67, "steps": {"with a saddle": 89, "with no saddle on their lowest proposed path": 2, "with an estimated top": 3}, "layers": 12}, "how_steps_are_given": "Each functional's list is the reaction energy and the barrier (electronic, in eV), and log10 of the rate constant per second at 200, 300 and 400 °C. All are for the bare face, and count from reactants that lie apart, so crowding changes them. A rate is the constant times each reactant's coverage, and a landing's is for one site at its dose's pressure. The bonds and the prefactor are rev-vdW-DF2's, and the prefactor goes with the electronic barrier at 300 °C. The lists of fastest steps rank only scissions, chosen transfers and desorption, and not additions or most other reverse steps, which may be faster.", "cycle": {"simulation": "rev-vdW-DF2's at 425 °C", "outcome": "self-limited growth, with solid C favoured", "its last cycle's balance for each Co atom, to two figures, without traces but with side reactions, which an endless supply of gas can make huge": "CoCp2(g) + 30000 HCHO(g) → Co(s) + 18 CO2(g) + 14 C2H2(g) + 30000 CO(g) + 30000 H2(g) + 0.23 H2O(g)", "route": "One closed route along that cycle's net flows, for one unit of Co. Others run beside it, so its net reaction needn't be the balance.", "net": {"reaction": "CoCp2(g) + 5 HCHO(g) → Co(s) + 5 C2H2(g) + 5 CO(g) + 5 H2(g)", "electronic energy, and free energy at 200, 300 and 400 °C with each gas at 1 bar, in eV": {"rev-vdW-DF2": [12.22, 4.76, 3.47, 2.16], "r²SCAN+rVV10": [13.05, 5.59, 4.3, 2.99], "optB88-vdW": [11.65, 4.19, 2.89, 1.59], "RPBE": [10.87, 3.41, 2.12, 0.81]}, "agreement": "The functionals agree on the sign at 300 °C, where they differ by up to 2.18 eV, or 68% of its mean size.", "by_other_methods": {"about": "Enthalpy at 298 K, partly from measurement. The gases and the solid's free atoms are in each method, in Gaussians, with rev-vdW-DF2's vibrations. The atoms condense by their elements' measured enthalpies of sublimation (CRC Handbook, 2000), and a compound forms from its elements in rev-vdW-DF2. It has no spin–orbit coupling, whose lowering of a heavy atom would put deposition further downhill. No rate or simulation uses it. Against the tabulated enthalpies of 12 reductions of gaseous halides and oxides by H₂, the mean absolute error was 0.46 eV (20% of the mean size) in ωB97M-V, 0.55 (23%) in ωB97M(2) and 0.35 (15%) in CCSD(T). So ωB97M-V missed our pass mark (0.5 eV and 15%). On the 26 reactions by which the slabs' methods were checked, the mean absolute error was 0.72 eV (21% of the mean size) in ωB97M-V, 0.85 (25%) in ωB97M(2) and 0.32 (9.4%) in CCSD(T). On the 3 that burn ligands, the mean absolute error was 1.68 eV (2.7% of the mean size) in ωB97M-V, 1.68 (2.7%) in ωB97M(2) and 0.32 (2.1%) in CCSD(T) (on the 1 that gave a value). No scored case had Rh or Ir. The double hybrid ωB97M(2) can break down on Ni and Co complexes: it gives 4.0 eV for Ni(CO)4 → Ni + 4 CO, over twice CCSD(T)'s 1.9. No scored case had Co.", "enthalpy_at_25_°C_eV": {"ωB97M-V": 8.86, "ωB97M(2)": 10.29}}}, "doses": [{"dose": "CoCp2", "sum": "CoCp2(g) → Co(s) + 5 H2(g) + 10 C*", "steps": [{"step": "CoCp2(g) → CoCp2*", "rev-vdW-DF2": [-1.39, 0.0, 3.8, 3.7, 3.7], "r²SCAN+rVV10": [-1.31, 0.0, 3.8, 3.7, 3.7], "optB88-vdW": [-1.42, 0.0, 3.8, 3.7, 3.7], "RPBE": [-0.11, 0.0, -0.6, -0.5, -0.4]}, {"step": "CoCp2* → Co(cyclo[CCHCHCHCH])(Cp)* + H*", "rev-vdW-DF2": [-1.62, 0.27, 11.1, 11.3, 11.5], "r²SCAN+rVV10": [-1.8, 0.34, 10.3, 10.6, 10.9], "optB88-vdW": [-1.44, 0.4, 9.7, 10.2, 10.5], "RPBE": [-0.49, 0.69, 6.6, 7.6, 8.3], "bonds_at_the_saddle": "C–H 1.52 Å", "log10_prefactor": 13.7}, {"step": "Co(cyclo[CCHCHCHCH])(Cp)* → Co(Cp)* + cyclo[CCHCHCHCH]*", "rev-vdW-DF2": [0.67, 0.8, 4.9, 6.3, 7.4], "r²SCAN+rVV10": [0.78, 0.78, 5.6, 7.0, 7.9], "optB88-vdW": [0.64, 0.76, 5.3, 6.7, 7.6], "RPBE": [0.47, 0.68, 6.1, 7.4, 8.3], "bonds_at_the_saddle": "Co–C 2.89 Å", "log10_prefactor": 13.3}, {"step": "Co(Cp)* → Co* + (Cp)*", "rev-vdW-DF2": [0.11, 0.52, 7.3, 8.1, 8.6], "r²SCAN+rVV10": [0.1, 0.55, 7.0, 7.9, 8.5], "optB88-vdW": [0.24, 0.66, 5.8, 6.9, 7.6], "RPBE": [0.72, 1.23, -0.3, 1.8, 3.3], "bonds_at_the_saddle": "Co–C 2.63 Å", "log10_prefactor": 12.6}, {"step": "(Cp)* → CHCHCHCHCH*", "rev-vdW-DF2": [0.26, 0.79, 4.8, 6.2, 7.1], "r²SCAN+rVV10": [0.16, 0.94, 3.3, 4.9, 6.0], "optB88-vdW": [0.36, 0.86, 4.1, 5.6, 6.6], "RPBE": [0.47, 0.93, 3.3, 4.9, 6.1], "bonds_at_the_saddle": "C–C 2.02 Å", "log10_prefactor": 13.1}, {"step": "cyclo[CCHCHCHCH]* → CHCHCHCHC*", "rev-vdW-DF2": [-0.53, 0.38, 8.8, 9.4, 9.9], "r²SCAN+rVV10": [-0.41, 0.42, 8.3, 9.0, 9.5], "optB88-vdW": [-0.5, 0.46, 7.9, 8.7, 9.3], "RPBE": [-0.4, 0.49, 7.5, 8.4, 9.0], "bonds_at_the_saddle": "C–C 1.86 Å", "log10_prefactor": 12.7}, {"step": "CHCHCHCHCH* → CHCHCHCHC* + H*", "rev-vdW-DF2": [-0.18, 0.32, 10.5, 11.0, 11.4], "r²SCAN+rVV10": [0.11, 0.69, 6.6, 7.8, 8.6], "optB88-vdW": [-0.21, 0.32, 10.5, 11.0, 11.4], "RPBE": [-0.18, 0.37, 10.0, 10.6, 11.0], "bonds_at_the_saddle": "C–H 1.63 Å", "log10_prefactor": 13.9}, {"step": "CHCHCHCHC* → CCHCHCHC* + H*", "times": "2", "rev-vdW-DF2": [-0.33, 0.26, 11.5, 11.9, 12.1], "r²SCAN+rVV10": [-0.3, 0.42, 9.8, 10.4, 10.9], "optB88-vdW": [-0.4, 0.25, 11.6, 11.9, 12.2], "RPBE": [-0.6, 0.25, 11.6, 11.9, 12.1], "bonds_at_the_saddle": "C–H 1.60 Å", "log10_prefactor": 14.1}, {"step": "CCHCHCHC* → CCHCCHC* + H*", "times": "2", "rev-vdW-DF2": [0.49, 0.98, 3.8, 5.4, 6.5], "r²SCAN+rVV10": [0.73, 1.3, 0.4, 2.6, 4.1], "optB88-vdW": [0.69, 1.2, 1.5, 3.5, 4.8], "RPBE": [1.01, 1.53, -2.0, 0.6, 2.4], "bonds_at_the_saddle": "C–H 1.63 Å", "log10_prefactor": 14.0}, {"step": "CCHCCHC* → CCHC* + CHC*", "times": "2", "rev-vdW-DF2": [0.32, 1.21, 1.0, 3.2, 4.7], "r²SCAN+rVV10": [0.24, 1.17, 1.5, 3.6, 5.1], "optB88-vdW": [0.35, 1.25, 0.6, 2.9, 4.5], "RPBE": [0.33, 1.27, 0.4, 2.7, 4.3], "bonds_at_the_saddle": "C–C 2.08 Å", "log10_prefactor": 13.8}, {"step": "CCHC* → CHC* + C*", "times": "2", "rev-vdW-DF2": [0.11, 1.08, 2.3, 4.3, 5.6], "r²SCAN+rVV10": [0.18, 1.13, 1.8, 3.8, 5.3], "optB88-vdW": [0.13, 1.1, 2.1, 4.1, 5.5], "RPBE": [0.26, 1.2, 1.0, 3.2, 4.7], "bonds_at_the_saddle": "C–C 2.02 Å", "log10_prefactor": 13.7}, {"step": "CHC* → C2* + H*", "times": "4", "rev-vdW-DF2": [0.48, 1.22, 1.7, 3.8, 5.3], "r²SCAN+rVV10": [0.34, 1.28, 1.1, 3.3, 4.9], "optB88-vdW": [0.49, 1.25, 1.4, 3.5, 5.1], "RPBE": [0.53, 1.31, 0.8, 3.1, 4.7], "bonds_at_the_saddle": "C–H 1.69 Å", "log10_prefactor": 14.6}, {"step": "C2* → 2 C*", "times": "4", "rev-vdW-DF2": [0.29, 1.45, -2.0, 0.7, 2.5], "r²SCAN+rVV10": [1.29, 2.15, -9.4, -5.5, -2.7], "optB88-vdW": [0.31, 1.49, -2.4, 0.3, 2.2], "RPBE": [0.58, 1.64, -4.0, -1.0, 1.1], "bonds_at_the_saddle": "C–C 1.90 Å", "log10_prefactor": 13.4}, {"step": "2 H* → H2*, with no saddle by assumption", "times": "5", "note": "Many starts of H2* fell apart as they relaxed on the learned potential PET-MAD, so the simulation lets it split and rejoin with no saddle, beside any path that has one. DFT didn't test that.", "reaction_energy_eV": {"rev-vdW-DF2": 0.81, "r²SCAN+rVV10": 0.94, "optB88-vdW": 0.78, "RPBE": 0.78}}, {"step": "H2* → H2(g)", "times": "5", "rev-vdW-DF2": [0.29, 0.29, 11.6, 12.0, 12.3], "r²SCAN+rVV10": [0.34, 0.34, 11.0, 11.6, 11.9], "optB88-vdW": [0.22, 0.22, 12.4, 12.7, 12.9], "RPBE": [0.02, 0.02, 13.0, 13.1, 13.1], "log10_prefactor": 14.6}, {"step": "Co* → Co(s)", "reaction_energy_eV": {"rev-vdW-DF2": -1.03, "r²SCAN+rVV10": -0.95, "optB88-vdW": -0.98, "RPBE": -0.94}}]}, {"dose": "HCHO", "sum": "5 HCHO(g) + 10 C* → 5 C2H2(g) + 5 CO(g)", "steps": [{"step": "HCHO(g) → HCHO*", "times": "5", "rev-vdW-DF2": [-1.11, 0.0, 5.2, 5.1, 5.1], "r²SCAN+rVV10": [-1.34, 0.0, 5.2, 5.1, 5.1], "optB88-vdW": [-1.03, 0.0, 5.2, 5.1, 5.1], "RPBE": [-0.25, 0.0, 3.3, 3.0, 2.8]}, {"step": "HCHO* → CH2* + O*", "times": "5", "rev-vdW-DF2": [-0.72, 0.66, 6.4, 7.5, 8.4], "r²SCAN+rVV10": [-0.55, 0.71, 5.8, 7.1, 8.0], "optB88-vdW": [-0.73, 0.66, 6.4, 7.5, 8.4], "RPBE": [-0.59, 0.75, 5.4, 6.7, 7.7], "bonds_at_the_saddle": "C–O 1.81 Å", "log10_prefactor": 13.3}, {"step": "CH2* → CH* + H*", "times": "5", "rev-vdW-DF2": [-0.38, 0.19, 11.6, 11.9, 12.1], "r²SCAN+rVV10": [-0.24, 0.37, 9.7, 10.3, 10.7], "optB88-vdW": [-0.37, 0.22, 11.3, 11.6, 11.8], "RPBE": [-0.31, 0.25, 11.0, 11.4, 11.6], "bonds_at_the_saddle": "C–H 1.58 Å", "log10_prefactor": 13.5}, {"step": "C* + H* → CH*", "times": "5", "rev-vdW-DF2": [-0.28, 0.75, 5.6, 7.0, 8.0], "r²SCAN+rVV10": [-0.4, 0.82, 4.9, 6.4, 7.5], "optB88-vdW": [-0.33, 0.76, 5.5, 7.0, 8.0], "RPBE": [-0.44, 0.75, 5.6, 7.0, 8.0], "bonds_at_the_saddle": "C–H 1.66 Å", "log10_prefactor": 13.7}, {"step": "2 CH* → C2H2*", "times": "5", "rev-vdW-DF2": [-0.46, 0.75, 5.1, 6.5, 7.5], "r²SCAN+rVV10": [-1.15, 0.46, 8.2, 9.0, 9.7], "optB88-vdW": [-0.42, 0.79, 4.6, 6.1, 7.2], "RPBE": [-0.56, 0.72, 5.3, 6.7, 7.7], "bonds_at_the_saddle": "C–C 1.89 Å", "log10_prefactor": 13.0}, {"step": "C2H2* → C2H2(g)", "times": "5", "rev-vdW-DF2": [2.94, 2.94, -14.1, -8.7, -4.9], "r²SCAN+rVV10": [3.12, 3.12, -15.9, -10.2, -6.2], "optB88-vdW": [2.76, 2.76, -12.1, -7.1, -3.5], "RPBE": [2.08, 2.08, -4.8, -1.1, 1.6], "log10_prefactor": 17.2}, {"step": "C* + O* → CO*", "times": "5", "rev-vdW-DF2": [-0.54, 1.74, -5.0, -1.8, 0.5], "r²SCAN+rVV10": [-0.79, 1.6, -3.5, -0.6, 1.5], "optB88-vdW": [-0.55, 1.76, -5.2, -1.9, 0.4], "RPBE": [-0.97, 1.66, -4.1, -1.0, 1.1], "bonds_at_the_saddle": "C–O 1.80 Å", "log10_prefactor": 13.5}, {"step": "CO* → CO(g)", "times": "5", "rev-vdW-DF2": [1.79, 1.79, -2.8, 0.4, 2.6], "r²SCAN+rVV10": [1.69, 1.69, -1.8, 1.2, 3.3], "optB88-vdW": [1.71, 1.71, -2.0, 1.0, 3.2], "RPBE": [1.22, 1.22, 3.2, 5.3, 6.8], "log10_prefactor": 16.1}]}]}, "competing_reactions": {"fastest_steps_of_each_reactant_and_ligand": {"CoCp2*": [{"step": "CoCp2* → Co(cyclo[CCHCHCHCH])(Cp)* + H*", "values": "as above"}, {"step": "CoCp2* → CoCp2(g)", "rev-vdW-DF2": [1.39, 1.39, 3.7, 6.0, 7.7], "r²SCAN+rVV10": [1.31, 1.31, 4.5, 6.7, 8.3], "optB88-vdW": [1.42, 1.42, 3.4, 5.8, 7.4], "RPBE": [0.11, 0.11, 13.0, 13.1, 13.1], "log10_prefactor": 18.3}, {"step": "CoCp2* → Co(Cp)* + (Cp)*", "rev-vdW-DF2": [-1.57, 1.0, 3.2, 4.7, 5.8], "r²SCAN+rVV10": [-1.7, 0.91, 4.0, 5.4, 6.5], "optB88-vdW": [-1.46, 1.12, 1.8, 3.6, 4.9], "RPBE": [-0.71, 1.58, -3.0, -0.4, 1.5], "bonds_at_the_saddle": "Co–C 2.00 Å", "log10_prefactor": 13.5}], "HCHO*": [{"step": "HCHO* → HCO* + H*", "rev-vdW-DF2": [-0.28, 0.19, 12.0, 12.2, 12.3], "r²SCAN+rVV10": [-0.18, 0.27, 11.2, 11.5, 11.8], "optB88-vdW": [-0.26, 0.23, 11.6, 11.9, 12.1], "RPBE": [-0.24, 0.23, 11.6, 11.9, 12.1], "bonds_at_the_saddle": "C–H 1.54 Å", "log10_prefactor": 13.9}, {"step": "HCHO* → HCHO(g)", "rev-vdW-DF2": [1.11, 1.11, 5.7, 7.7, 9.0], "r²SCAN+rVV10": [1.34, 1.34, 3.2, 5.6, 7.3], "optB88-vdW": [1.03, 1.03, 6.6, 8.4, 9.6], "RPBE": [0.25, 0.25, 13.0, 13.1, 13.1], "log10_prefactor": 17.4}, {"step": "HCHO* → CH2* + O*", "values": "as above"}], "(Cp)*": [{"step": "(Cp)* → CHCHCHCHCH*", "values": "as above"}, {"step": "(Cp)* → cyclo[CCHCHCHCH]* + H*", "rev-vdW-DF2": [0.62, 1.12, 3.0, 4.9, 6.2], "r²SCAN+rVV10": [0.69, 1.36, 0.4, 2.7, 4.4], "optB88-vdW": [0.66, 1.16, 2.5, 4.5, 5.8], "RPBE": [0.69, 1.21, 2.0, 4.0, 5.5], "bonds_at_the_saddle": "C–H 1.81 Å", "log10_prefactor": 14.7}]}, "the_precursor_alone": {"about": "One dose and purge of the precursor on the clean face at 400 °C, in rev-vdW-DF2's simulation.", "gases_given_off_less_taken_up_per_nm2": {"H2(g)": 6.7, "CoCp2(g)": -1.6, "C2H2(g)": 0.017}, "left_on_each_nm2": {"C*": 4.5, "CCHCC*": 3.0}, "one_of_its_routes": "CoCp2(g) → Co(s) + 2 CCHCC* + 4 H2(g) + 2 C*", "steps": [{"step": "CoCp2(g) → CoCp2*", "values": "as above"}, {"step": "CoCp2* → Co(cyclo[CCHCHCHCH])(Cp)* + H*", "values": "as above"}, {"step": "Co(cyclo[CCHCHCHCH])(Cp)* → Co(Cp)* + cyclo[CCHCHCHCH]*", "values": "as above"}, {"step": "Co(Cp)* → Co* + (Cp)*", "values": "as above"}, {"step": "(Cp)* → CHCHCHCHCH*", "values": "as above"}, {"step": "cyclo[CCHCHCHCH]* → CHCHCHCHC*", "values": "as above"}, {"step": "CHCHCHCHCH* → CHCHCHCHC* + H*", "values": "as above"}, {"step": "CHCHCHCHC* → CCHCHCHC* + H*", "times": "2", "values": "as above"}, {"step": "CCHCHCHC* → CCHCCHC* + H*", "times": "2", "values": "as above"}, {"step": "CCHCCHC* → CCHC* + CHC*", "times": "2", "values": "as above"}, {"step": "CCHC* → CHC* + C*", "times": "2", "values": "as above"}, {"step": "CHC* → C2* + H*", "times": "2", "values": "as above"}, {"step": "CHC* + C2* → CCHCC*", "times": "2", "rev-vdW-DF2": [-0.23, 0.95, 2.9, 4.7, 5.9], "r²SCAN+rVV10": [-0.07, 1.1, 1.3, 3.3, 4.8], "optB88-vdW": [-0.24, 0.97, 2.7, 4.5, 5.8], "RPBE": [-0.28, 0.98, 2.6, 4.4, 5.7], "bonds_at_the_saddle": "C–C 1.99 Å", "log10_prefactor": 13.0}, {"step": "2 H* → H2*, with no saddle by assumption", "times": "4", "values": "as above"}, {"step": "H2* → H2(g)", "times": "4", "values": "as above"}, {"step": "Co* → Co(s)", "values": "as above"}]}, "by_thermodynamics": {"about": "Each reactant's most favourable overall reaction by itself or with the film, whatever its rate, among the calculated solids and this network's gases, by rev-vdW-DF2's free energy at 300 °C.", "CoCp2": {"reaction": "CoCp2(g) → Co(s) + 15/2 C(s) + 5/2 CH4(g)", "electronic energy, and free energy at 200, 300 and 400 °C with each gas at 1 bar, in eV": {"rev-vdW-DF2": [-4.98, -5.65, -5.78, -5.89], "r²SCAN+rVV10": [-5.1, -5.76, -5.89, -6.0], "optB88-vdW": [-5.12, -5.78, -5.91, -6.03], "RPBE": [-3.95, -4.61, -4.74, -4.86]}, "agreement": "The functionals agree on the sign at 300 °C, where they differ by up to 1.17 eV, or 21% of its mean size."}, "HCHO": {"reaction": "HCHO(g) → 1/2 CO2(g) + 1/2 CH4(g)", "electronic energy, and free energy at 200, 300 and 400 °C with each gas at 1 bar, in eV": {"rev-vdW-DF2": [-1.35, -1.21, -1.19, -1.17], "r²SCAN+rVV10": [-1.45, -1.31, -1.29, -1.28], "optB88-vdW": [-1.33, -1.19, -1.17, -1.15], "RPBE": [-1.36, -1.22, -1.21, -1.19]}, "agreement": "The functionals agree on the sign at 300 °C, where they differ by up to 0.12 eV, or 10% of its mean size."}}, "decomposition_in_the_gas": {"method": "Single points in Gaussian bases in our DFT code, on PBE0-D3(BJ) structures, for the single steps that a search with the learned potential OrbMol-v2 found likeliest. Saddles have transition-state theory's rates, and bonds that break without one a ceiling, from rejoining at every collision. The rates are for 10 Pa of the vapour in 100 Pa of N2, and are forward ones alone, so less is lost where the products rejoin. Surfaces, chains and routes of several steps aren't counted, and can be far faster. Against 5 measured rates of silanes' and aluminium alkyls' eliminations at high pressure, the rates were off by a mean factor of 18.1 in ωB97M-V, 19.8 in PBE0-D3(BJ) and 86.0 in r²SCAN-D4. As free-energy barriers, in ωB97M-V, 8 differences between them of over 0.2 eV (0.68 on average) were 29% off, and 100% had the right sign. So ωB97M-V missed our pass mark (tenfold, with differences under 50% off and 85% right in sign). No transition metal's rate was checked, nor the slowing at low pressure. These rates aren't in the simulation.", "CoCp2": {"fastest_at_400_°C": "CoCp2 → CoCp + Cp", "doubts": ["Some of these results are doubtful; see the notes after them."], "log10 of a ceiling on the calculated channels' forward rate per second at 200, 300 and 400 °C": {"ωB97M-V": [-18.3, -11.6, -6.9], "PBE0-D3(BJ)": [-18.1, -11.4, -6.7], "r²SCAN-D4": [-22.8, -15.3, -10.0], "ωB97M(2)": [-30.3, -21.5, -15.3], "CCSD(T)": [-26.1, -18.1, -12.4]}, "notes_on_the_results": {"doubts": ["ωB97M-V's energy of CoCp2 → CoCp + Cp is 71 kJ/mol below CCSD(T)'s 435 (both electronic), so the main value is unsure.", "The energy of CoCp2 → CoCp + Cp by ωB97M(2) lies 68 kJ/mol outside the other functionals' 361 to 404 (all electronic). Either side may be wrong."]}}, "HCHO": {"fastest_at_400_°C": "HCHO → CO + H2", "log10 of the calculated channels' forward rate per second at 200, 300 and 400 °C": {"ωB97M-V": [-27.2, -20.6, -16.0], "PBE0-D3(BJ)": [-26.6, -20.1, -15.5], "r²SCAN-D4": [-25.1, -18.9, -14.5], "ωB97M(2)": [-28.1, -21.3, -16.5], "CCSD(T)": [-27.1, -20.5, -15.9]}}}}, "simulated_growth": {"about": "Simulated every 25 °C. Growth is the metal's atoms a nm² in the last cycle, and counts from 0.15. It's unlimited, as in chemical vapour deposition, if it's over 30 or if a dose of the precursor by itself still deposits over a quarter as much after 200 to 1,900 s of it, on the shared steps, which lack any traps or routes that this cycle's add. That deposit may then still be changing, by tenfold or more. What one reactant deposits otherwise is named at about that share, and etching is a net loss of the metal. Such rates assume an endless supply of gas. Self-limited growth needn't be saturated, since the cycle may clear the residues that stop a reactant by itself. A window is where growth is self-limited, the metal's share of the deposit is within 9 at.% of the film's, the precursor doesn't go on depositing with its residues, and no foreign solid is named. One is named only if it's favoured at the end of every dose (in unlimited growth, of the precursor's), among the elements and the incomplete set of compounds, nearly all binary, that were calculated. The face also has to hold over one atom a nm² of each of its foreign elements, even if only in whole ligands, so a solid may be favoured within a window too. Of several, the one that gains most for each of its atoms is named, though another may be more stable. All four functionals put every checked deposition from a halide, a carbonyl or RuO4 too far uphill, by about half of its enthalpy's mean size, so a lack of growth, or etching, may be false even where they agree.", "doubt": "With no Hubbard U, rev-vdW-DF2 forms CoO from its elements with a static energy of -1.58 eV, 32% less in size than r²SCAN+rVV10's -2.33, so it may miss an oxide. The precursor's carbon has no sink in the model's main runs, so any that stays shuts the face, and limits the growth by assumption. A lack of deposition by the precursor alone, or a window's upper end, is therefore no sign that it's stable. In the other limit, if its carbon can also become graphite with no barrier, which may be too easy, the precursor alone first goes on depositing at 200 °C in rev-vdW-DF2. Only bare C atoms and chains become graphite, so any other fragments can jam the face, and delay that by over 100 K. Near or below the simulated amounts of C*, DFT's layers rebuild the face or react, so their saturation is unsure, and a real face may go on reacting.", "rev-vdW-DF2": {"outcomes": {"50 to 400 °C": "no growth of Co, with solid C favoured", "425 to 525 °C": "self-limited growth, with solid C favoured", "550 to 650 °C": "no growth of Co, with solid C favoured"}, "°C": [100, 150, 200, 250, 300, 350, 400], "Co in a cycle": [0, 0, 0, 0, 0, 0, 0], "Co from the precursor alone, with no sink for its carbon": [0.0098, 0, 0, 0, 0, 0, 0], "Co from the precursor alone, if its residues can form solids, and its carbon graphite, with no barrier": [0.0098, 0, 0.82, 2.5, 12, 330, 4500], "C left in broken ligands by its first dose": [10, 15, 16, 16, 16, 16, 16], "at_400_°C_where_the_cycles_give_no_growth": {"left_on_each_nm2": {"C*": 4.4, "O*": 4.4, "CCHCC*": 3.0}}}, "r²SCAN+rVV10": {"outcomes": {"50 to 450 °C": "no growth of Co, with solid C favoured", "475 to 650 °C": "self-limited growth, with solid C favoured"}, "°C": [100, 150, 200, 250, 300, 350, 400], "Co in a cycle": [0, 0, 0.014, 0.0077, 0, 0, 0], "Co from the precursor alone, with no sink for its carbon": [0, 0.0078, 0, 0, 0, 0, 0], "Co from the precursor alone, if its residues can form solids, and its carbon graphite, with no barrier": [0, 0.0078, 0, 0.51, 3.3, 38, 400], "C left in broken ligands by its first dose": [9.5, 11, 16, 16, 16, 17, 17], "at_400_°C_where_the_cycles_give_no_growth": {"left_on_each_nm2": {"O*": 4.7, "CCHCC*": 4.2, "C*": 0.26}, "most_limiting_step": "C2* + O* → CCO*, in the dose and purge of CoCp2. Its barrier on the bare face is 2.09 eV. Made ten times faster both ways, it raises the growth a few cycles later from 0.00067 to 0.04, the most of 40 tried that pile up no residue. Over the last 20 of 200 more cycles the mean growth is 0.04 with that haste, and 0.00067 without."}}, "optB88-vdW": {"outcomes": {"50 to 400 °C": "no growth of Co, with solid C favoured", "425 to 550 °C": "self-limited growth, with solid C favoured", "575 °C": "no growth of Co, with solid C favoured", "600 to 650 °C": "self-limited growth, with solid C favoured"}, "°C": [100, 150, 200, 250, 300, 350, 400], "Co in a cycle": [0, 0, 0, 0, 0, 0, 0], "Co from the precursor alone, with no sink for its carbon": [0, 0, 0, 0, 0, 0, 0], "Co from the precursor alone, if its residues can form solids, and its carbon graphite, with no barrier": [0, 0, 0, 1.4, 4.7, 63, 670], "C left in broken ligands by its first dose": [11, 16, 16, 16, 16, 16, 16], "at_400_°C_where_the_cycles_give_no_growth": {"left_on_each_nm2": {"O*": 4.4, "C*": 4.1, "CCHCC*": 3.1}, "most_limiting_step": "C* + O* → CO*, in the dose and purge of HCHO. Its barrier on the bare face is 1.76 eV. Made ten times faster both ways, it raises the growth a few cycles later from 7.5e-05 to 0.34, the most of 32 tried that pile up no residue. Over the last 20 of 200 more cycles the mean growth is 0.34 with that haste, and 7.5e-05 without."}}, "RPBE": {"outcomes": {"50 to 75 °C": "no growth of Co, with solid C favoured", "100 to 200 °C": "no growth of Co", "225 to 325 °C": "no growth of Co, with solid C favoured", "350 to 650 °C": "no growth of Co"}, "°C": [100, 150, 200, 250, 300, 350, 400], "Co in a cycle": [0, 0, 0, 0, 0, 0, 0], "Co from the precursor alone, with no sink for its carbon": [0, 0, 0, 0, 0, 0, 0], "Co from the precursor alone, if its residues can form solids, and its carbon graphite, with no barrier": [0, 0, 0, 0, 0, 0, 0], "C left in broken ligands by its first dose": [0, 0, 0, 0, 0, 0, 0], "at_400_°C_where_the_cycles_give_no_growth": {"left_on_each_nm2": {"O*": 0.79, "C*": 0.081}, "most_limiting_step": "CoCp2* → Co(cyclo[CCHCHCHCH])(Cp)* + H*, in the dose and purge of CoCp2. Its barrier on the bare face is 0.69 eV. Made ten times faster both ways, it raises the growth a few cycles later from 0.00017 to 0.0017, the most of 35 tried that pile up no residue. Over the last 20 of 200 more cycles the mean growth is 0.0017 with that haste, and 0.00017 without."}}, "rev-vdW-DF2, if every adsorbate crowds every other": {"50 to 625 °C": "no growth of Co, with solid C favoured", "650 °C": "self-limited growth, with solid C favoured"}}, "one_simulated_cycle": {"about": "Cycle 3 of rev-vdW-DF2's simulation at 425 °C, on each nm². Only the largest amounts are given.", "doses": [{"dose": "CoCp2", "gases_given_off_less_taken_up": {"CO(g)": 2.0, "H2(g)": 1.0, "CoCp2(g)": -0.17}, "left_after_its_purge": {"C*": 12, "CCHCC*": 0.56, "O*": 0.52, "C2*": 0.11}}, {"dose": "HCHO", "gases_given_off_less_taken_up": {"HCHO(g)": -5000, "H2(g)": 5000, "CO(g)": 5000, "CO2(g)": 3.0, "C2H2(g)": 2.4, "H2O(g)": 0.038}, "left_after_its_purge": {"C*": 11, "O*": 2.6, "CCHCC*": 0.88, "C2*": 0.095}}]}, "simulated_window_up_to_400_°C": {"rev-vdW-DF2": "none", "r²SCAN+rVV10": "none", "optB88-vdW": "none", "RPBE": "none", "agreement": "No functional has one.", "rev-vdW-DF2, if every adsorbate crowds every other": "none"}}